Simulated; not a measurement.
{"formula": "GaP", "space_group": "P6_3mc", "property": "core-level shift in X-ray photoemission", "of": {"line": "P 2p", "reference": "CoP, in space group 62"}, "method": {"name": "r²SCAN without spin–orbit coupling, with a core electron taken out of one atom in a supercell of 72 atoms, and the valence electrons relaxed (ΔSCF). Our own script subtracts the reference crystal's result", "program": "VASP 6.6.1, with our DFT code and pydefect 0.10.1 for a charged supercell's images", "known_error": "In our tests on 31 lines of mostly covalent crystals with a gap and no oxygen or halogen, it missed the measured shifts by 0.3 eV on average, usually too high, and by about 0.9 in diamond, AlN and ZnS, while in ionic oxides most shifts were about 1 eV too high."}, "notes": ["The hole leaves the supercell charged. The screening part includes a correction of +0.20 eV for its periodic images, with the electrons' permittivity of 9.1 to 9.4 that our DFT code gives in r²SCAN.", "Counted from the valence band's top, as the known error's measurements of such crystals are too, a shift tells as much of that top as of the atom's charge. Counted from the Fermi level, as most spectra are, the line would lie higher by up to that top's real distance from the conduction band. The top is r²SCAN's, whose error differs between kinds of state, so a small shift between two crystals with unlike tops may be the functional's.", "A positive shift is a higher binding energy than the reference's. The initial-state part is from the level's depth in the ground state, and the screening part is positive where the hole is screened less well than in the reference. Satellites, vibrations and surfaces are left out.", "The level's depth is from the crystal's own cell, and the screening part from two runs of the supercell with the same settings, with the hole and without. There the hole's atom is a species of its own, and the others may have softer PAW files.", "The reference was calculated at its measured structure.", "The remaining notes are on the crystal's structure and ground state.", "The gap in r²SCAN is typically 20 to 30% too narrow, by our tests."], "values": {"binding_energy_from_the_valence_band_top_eV": 128.09, "binding_energy_shift_eV": -1.41, "initial_state_part_eV": -1.93, "screening_part_eV": 0.51, "counted_from": "the valence band's top", "reference_counted_from": "the Fermi level"}, "structure": {"cell": {"a": 3.843, "c": 6.334}, "sites": [["Ga", "2b", "1/3", "2/3", 0], ["P", "2b", "1/3", "2/3", 0.3739]], "relaxed_in": "r²SCAN", "starting_structure": "a calculated one from the Open Quantum Materials Database"}, "ground_state": {"method": "r²SCAN", "program": "our DFT code", "energy_above_hull_meV_per_atom": 10, "magnetic_order": "none"}, "notes_on_the_results": {"notes": ["The remaining notes are on the crystal's structure and ground state.", "The crystal lies 10 meV per atom above another structure of this formula, a measured one (COD 9008846) in space group F-43m."]}, "run_times": {"this_property": ["Our DFT code, r²SCAN DFPT permittivity and Born charges with their ground state (4 atoms, 320 k-points, 1,568-point k-mesh for the field's response in a reduced basis): 75 s on 4 vCPUs (AMD EPYC).", "pydefect, image-charge correction: 1 s on 4 vCPUs (Intel Xeon).", "Its runs, timed or not, include those on its reference."]}}